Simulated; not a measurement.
{"material": "amorphous Si₆₄B₃₆ at 2.424 g/cm³", "nominal_atomic_percent": {"B": 36.0, "Si": 64.0}, "how_its_cells_were_made": "Learned potentials (NEPs) cooled 6 melts of about 100 atoms (starting temperature 2300 to 2800 K) at 4.9 to 24 K/ps, at the stated density. Of several coolings of each, the amorphous one of lowest energy was annealed by the learned potential PET-MAD. The amorphous ones were 6 from NEP89. VASP, in r²SCAN+rVV10 without spin, then relaxed each glass's atoms at 0 K. Springs hindered gas molecules from forming while it was hot. The density is an input. So fast a quench leaves far more dangling bonds than a real film has, and the composition may really crystallise or unmix.", "cell": "Number 5 of 6. One cell's values scatter about the glass's.", "atoms_in_the_cell": {"B": 36, "Si": 64}, "structure": {"method": "A learned potential's quench, last relaxed in r²SCAN+rVV10 by our DFT code.", "cubic_cell_side_angstrom": 11.442, "positions_angstrom": {"B": [[5.14, 4.81, 5.0], [3.28, 7.94, 5.42], [10.0, 1.93, 8.75], [7.43, 4.43, 7.21], [4.28, 11.41, 2.86], [9.35, 2.37, 1.29], [7.95, 4.2, 8.94], [10.99, 3.06, 7.76], [0.85, 0.48, 4.87], [10.28, 3.3, 6.15], [9.83, 3.88, 8.99], [2.97, 10.37, 2.49], [4.34, 5.21, 6.59], [3.45, 6.79, 6.81], [8.98, 4.58, 6.25], [10.39, 4.6, 7.3], [7.26, 2.81, 8.07], [4.82, 8.71, 5.0], [8.53, 1.4, 7.97], [6.12, 5.37, 6.45], [8.95, 2.74, 2.95], [0.12, 7.06, 5.22], [5.87, 7.58, 4.02], [8.47, 2.54, 9.38], [8.83, 3.97, 1.76], [5.09, 6.57, 7.41], [9.64, 4.41, 3.22], [4.45, 8.22, 6.7], [6.51, 5.96, 4.69], [10.06, 1.71, 7.0], [0.81, 1.97, 3.82], [2.34, 1.05, 4.7], [4.1, 7.58, 3.85], [3.97, 1.17, 4.28], [8.85, 5.22, 7.85], [5.04, 6.04, 3.66]], "Si": [[6.93, 11.25, 11.27], [3.27, 9.68, 9.74], [3.99, 9.97, 7.58], [6.13, 10.8, 2.04], [1.32, 10.26, 3.66], [7.02, 4.59, 1.0], [1.29, 5.53, 1.96], [5.4, 2.06, 8.1], [7.31, 9.49, 9.84], [6.04, 2.55, 0.53], [11.38, 6.32, 7.13], [0.55, 9.85, 7.11], [7.73, 10.85, 7.87], [1.78, 0.94, 8.86], [8.4, 8.74, 6.64], [5.02, 5.5, 1.72], [1.56, 3.12, 8.32], [5.62, 11.44, 7.03], [8.26, 2.63, 6.21], [2.99, 3.96, 1.22], [5.19, 2.85, 4.34], [3.47, 8.49, 2.14], [7.31, 11.28, 3.94], [9.4, 7.17, 8.13], [1.04, 5.55, 4.28], [11.23, 2.37, 0.38], [10.64, 10.52, 2.47], [8.52, 5.54, 4.53], [9.18, 8.61, 2.55], [5.17, 6.38, 9.39], [2.1, 11.42, 1.08], [9.22, 10.21, 4.72], [5.22, 8.51, 10.2], [1.36, 8.6, 5.29], [11.03, 4.38, 10.66], [7.11, 5.45, 10.28], [1.55, 2.06, 1.95], [6.81, 8.56, 2.49], [2.24, 11.43, 6.74], [9.75, 7.53, 4.59], [2.13, 7.29, 0.67], [8.43, 7.45, 10.26], [2.97, 6.17, 10.16], [4.46, 2.06, 2.25], [10.49, 1.4, 2.83], [8.17, 1.73, 11.27], [3.67, 3.57, 7.53], [0.03, 10.63, 0.24], [1.21, 8.77, 9.06], [3.19, 0.37, 10.54], [1.96, 6.77, 8.17], [5.28, 1.21, 10.27], [11.17, 0.82, 10.02], [5.19, 10.79, 4.79], [9.88, 7.38, 0.65], [7.43, 2.12, 4.12], [10.75, 0.06, 6.06], [6.39, 7.63, 6.07], [3.27, 5.88, 4.87], [0.31, 8.39, 11.18], [10.47, 5.25, 1.34], [5.32, 7.74, 0.94], [11.21, 3.6, 4.39], [1.96, 4.13, 10.44]]}}, "density": {"method": "It's an input.", "g_per_cm3": 2.42}, "pressure": {"method": "The static pressure at that density, in r²SCAN+rVV10 by our DFT code.", "known_error": "It was within 1.5 GPa of VASP's in 19 films. It depends on the quench, and isn't a prediction of a deposited film's stress.", "gpa": 0.3}, "thermal_conductivity": {"method": "Calculated by the harmonic theory of Allen and Feldman, in r²SCAN+rVV10 without spin, by our plane-wave PAW DFT code. That relaxed the cell's atoms again at its volume, to 0.003 eV/Å, and found its force constants by perturbation theory, at 500 eV and the k-point (¼, ¼, ¼). They were interpolated to 4×4×4 wavevectors. The long-ranged forces of the Born charges are left out in this cell, where the filled and empty levels at that k-point, which may be a defect's, lie within 0.5 eV, and the levels there are smeared by 0.05 eV. A mode's diffusivity sums its couplings to the others by the heat flux, and we gave that sum's delta function a Gaussian's standard deviation of 1.4 meV, which is four spacings of the lower half of the modes. The modes have Bose–Einstein statistics, and the structure is frozen at every temperature. Anharmonicity, the long free paths of sound waves, any electrons' heat and a film's interfaces are left out.", "known_error": "It failed its check, and can read far too low. For 17 films of silicon nitride, silicon and carbon at room temperature, it gave a median 0.7 of the measured value, and 0.4 to 1.0 for eight in ten. It told them apart no better than one constant does. Hydrogenated silicon came out at a third of the measured value, and a bulk diamond-like carbon at under a tenth. Three carbon films read 0.8 to 1.5 at room temperature, and 0.4 to 0.9 at 100 K.", "cautions": ["Some of these results are doubtful; see the notes after them."], "at_300_k_w_per_m_k": 0.705, "along_x_y_and_z_at_300_k_w_per_m_k": [0.719, 0.665, 0.73], "by_temperature_w_per_m_k": {"100 K": 0.386, "150 K": 0.527, "200 K": 0.615, "250 K": 0.669, "300 K": 0.705, "400 K": 0.745, "500 K": 0.766, "600 K": 0.778}, "notes_on_the_results": {"cautions": ["In this cell, halving or doubling the Gaussian changes the value at 100 K by 15%."]}}, "run_times": ["r²SCAN+rVV10 relaxation, perturbation theory and Allen–Feldman sums in our DFT code (100 atoms): 490 s on 16 vCPUs (AMD EPYC)."]}